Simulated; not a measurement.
{"formula": "Ba2AlMoO6", "space_group": "I4/mmm", "property": "magnetic ordering temperature, exchange couplings and magnons", "method": {"name": "r²SCAN+U (U = 2.7 eV on Mo) fit to collinear orders' energies, with a classical Monte Carlo", "program": "The DFT code and UppASD 6.0.2", "known_error": "On oxides and fluorides with a U it was mostly too low, and came within a quarter of the measured ordering temperature for 7 of 9 in our first test but only 1 of 11 in a second, where it gave 0.1 to 2 times the measured one, and it was far too high for a ferromagnetic iodide."}, "notes": ["The couplings are from the energies of collinear orders, with the relaxed crystal held. 14 runs were made, in cells of up to 40 atoms. The k-meshes have 36 to 75 points.", "The Curie–Weiss temperature is much rougher than an ordering temperature, and can have the wrong sign where couplings compete.", "A coupling's neighbours are the number of such pairs that an atom of its first site has, on average.", "With the same couplings, quantum spins S would have mean-field and Curie–Weiss temperatures (S + 1)/S times as large as these classical ones.", "With a U the couplings and magnons may still be too strong. Classical spins order too low, which can hide that in the temperature.", "The remaining notes are on the crystal's structure and ground state.", "The gap in r²SCAN+U may be too narrow, but a U on Mo or W can also open a gap in a crystal that is really a metal.", "r²SCAN+U can choose the wrong magnetic order, or give one to a crystal that really has none.", "A U can give moments to a compound with one d electron that really has none, as it does the metal SrVO₃, and VO₂, whose ions really pair."], "caution": "Some of these results are doubtful; see the notes after them.", "structure": {"cell": {"a": 5.653, "c": 7.846}, "sites": [["Ba", "4d", 0, 0.5, 0.25], ["Al", "2a", 0, 0, 0], ["Mo", "2b", 0, 0, 0.5], ["O", "4e", 0, 0, 0.2555], ["O", "8h", 0.2443, 0.2443, 0]], "relaxed_in": "r²SCAN+U (U = 2.7 eV on Mo)", "starting_structure": "a calculated one from the Alexandria database"}, "values": {"neel_temperature_K": 28, "mean_field_temperature_K": 67, "curie_weiss_temperature_K": -67, "model_keeps_the_order": true, "magnon_bandwidth_meV": 35, "fastest_magnon_speed_km_per_s": 21, "mean_spins_with_what_they_induce_μB": {"Mo": 1.0}, "chief_couplings": [{"pair": "Mo–Mo", "distance_Å": 5.65, "neighbours": 4, "spins": "opposed", "J_meV": -4.33}]}, "ground_state": {"method": "r²SCAN+U", "program": "dft", "energy_above_hull_meV_per_atom": 59, "magnetic_order": "antiferromagnetic"}, "notes_on_the_results": {"notes": ["They are fitted to E = −Σ J e·e over pairs of unit vectors, so a positive J favours parallel spins. There are 4 couplings, out to 8.0 Å, which take in those of longer bonds. Of the couplings, 3 are too small to tell from none, and taken as none. The fit misses the energies by 0.06 meV per spin, where those energies span 17 meV per spin.", "All of one atom's couplings add up to: Mo +17.3 meV. In such a sum each counts as positive where it favours this order. In the model, parallel spins lie 17 meV per spin above this order, with the structure held.", "In the model this order is stable against every small turn, so no spiral, canting or other order lies lower.", "In one direction its order has next to no stiffness, since its layers or chains are hardly coupled or since couplings cancel, and a lone layer or chain of such spins never quite orders. So the Monte Carlo's figure is only an estimate: the temperature at which the order spreads across the finite sample that was simulated, or across one of its layers. Whether and where the real crystal orders would depend on its anisotropy and on quantum fluctuations, which are left out.", "The magnons are from linear spin-wave theory without anisotropy. The long waves' speed in the slowest direction couldn't be settled."]}, "run_times": {"this_property": ["r²SCAN+U single point, 4 runs (20 atoms, 72 k-points, spin-polarised): 16 to 20 s each on 4 vCPUs (AMD EPYC), summing to 72 s.", "r²SCAN+U single point, 10 runs (spin-polarised): from 12 s (20 atoms, 75 k-points) to 21 s (40 atoms, 36 k-points) on 16 vCPUs (AMD EPYC), summing to 2.8 min.", "UppASD, classical Heisenberg Monte Carlo temperature scan with the model's ground state and spin waves (2 spins and 4 couplings per cell, supercells of some thousands of spins): 35 s on 16 vCPUs (AMD EPYC).", "Together these used 58 vCPU-minutes."]}}